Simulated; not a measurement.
{"formula": "Cd2SnGeAs4", "space_group": "I-4", "property": "second-order optical susceptibility", "method": {"name": "r²SCAN perturbation theory to third order, for the electrons at low frequency with the ions held, on the structure from r²SCAN+rVV10", "program": "The DFT code, with our own scripts for the figures over directions", "known_error": "The error of these figures isn't known, since our tests against measurement counted no such run."}, "notes": ["The response has local fields but no excitons, and keeps r²SCAN's own gap, which is about 0.1 eV on its k-mesh, though a mesh can miss the band edges.", "A direction in square brackets is a lattice vector's."], "caution": "Some of these results are doubtful; see the notes after them.", "values": {"powder_d_pm_per_V": null, "largest_d_with_pump_and_harmonic_polarised_alike_pm_per_V": null}, "structure": {"cell": {"a": 6.034, "c": 11.614}, "sites": [["Cd", "2a", 0, 0, 0], ["Cd", "2c", 0, 0.5, 0.25], ["Sn", "2b", 0, 0, 0.5], ["Ge", "2d", 0, 0.5, 0.75], ["As", "8g", 0.2337, 0.264, 0.6306]], "relaxed_in": "r²SCAN+rVV10", "starting_structure": "a calculated one from the Materials Project"}, "ground_state": {"method": "r²SCAN+rVV10", "program": "dft", "energy_above_hull_meV_per_atom": 3, "magnetic_order": "none"}, "notes_on_the_results": {"notes": ["This run failed a check, so its figures are only in these notes, as calculated, and aren't given as values. In r²SCAN+rVV10 the gap is only 0.07 eV, under our limit of 0.3 eV, below which a response of third order may be far off. In r²SCAN+rVV10 the least direct gap is only 0.07 eV, under our limit of 0.7 eV, below which a response of third order depends strongly on the gap, and may not be converged.", "d = χ⁽²⁾/2 in pm/V, with x, y and z along a, b and c: d₁₄ = −252, d₃₁ = +10.7, and symmetry gives the rest.", "Kurtz and Perry's root mean square over orientations, as for a powder, is 213 pm/V. With the pump and its harmonic polarised alike, d reaches 291 pm/V, along [221].", "The electrons' refractive index at low frequency is 3.833 for light polarised across c and 4.152 along it. Miller's ratio, the powder's d over the cube of the mean susceptibility of 14.5, is 0.069 pm/V. The run bounds its own numerical error at 2.60 pm/V in an entry of d.", "Spin–orbit coupling, which this response leaves out, closes the crystal's calculated gap, and if it closes the real one these values don't hold.", "The remaining notes are on the crystal's structure and ground state.", "In r²SCAN+rVV10, a gap as narrow as this crystal's is often half the real one, or less."]}, "run_times": {"this_property": ["r²SCAN DFPT Raman tensors and χ⁽²⁾ with their ground state (8 atoms, 4×4×4 k-mesh, 8×8×8 k-mesh for the density and further k-points of its own for the field's response): 18 min on 16 vCPUs (AMD EPYC)."]}}